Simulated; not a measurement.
{"formula": "ZrTiSe4", "space_group": "C2/m", "property": "refractive index and optical absorption", "method": {"name": "r²SCAN+rVV10 by independent particles, moved to HSE06's gap, without excitons, local fields, phonons or spin–orbit coupling", "program": "dft"}, "caution": "Some of these results are doubtful; see the notes after them.", "structure": {"cell": {"a": 13.792, "b": 3.675, "c": 6.37, "beta": 117.34}, "sites": [["Zr", "2a", 0, 0, 0], ["Ti", "2d", 0, 0.5, 0.5], ["Se", "4i", 0.1242, 0, 0.7784], ["Se", "4i", 0.3725, 0, 0.6942]], "relaxed_in": "r²SCAN+rVV10", "starting_structure": "a calculated one from the Alexandria database"}, "values": {"refractive_index_at_589_nm": null, "onset_of_direct_absorption_at_1_per_μm_eV": null}, "ground_state": {"method": "r²SCAN+rVV10", "program": "dft", "energy_above_hull_meV_per_atom": 20, "magnetic_order": "none"}, "notes_on_the_results": {"notes": ["The unshifted direct gap is under 0.15 eV. The dipoles grow as one over that gap, and a shift doesn't shrink them, so the absorption near the edge can be far too high. So none of the figures in these notes is given as a value.", "Optical spectrum by independent particles, in the DFT code with r²SCAN+rVV10, without excitons, local fields, phonons or spin–orbit coupling. Every transition is moved up by 0.39 eV, which makes the least direct gap 0.46 eV, as in HSE06. That is also its band gap, to within 0.02 eV.", "The transition across r²SCAN+rVV10's least direct gap, at Γ, is weak: its Kane energy 2|p|²/m is 0.07 eV, as a mean over polarisations. That is summed over the 2 transitions within about 0.03 eV of the lowest. The first one at that point whose mean Kane energy is 1 eV or more lies 0.54 eV higher.", "Averaged over polarisations, absorption reaches 1 per μm (10⁴ cm⁻¹) at 0.82 eV, which is 0.37 eV above the band gap of 0.44 eV, and 10 per μm at 1.23 eV. At 589 nm (2.10 eV) it is 56 per μm. Direct absorption that is under 1 per μm, but can still matter in a thick piece, begins at the least direct gap of 0.46 eV.", "Some polarisation reaches 1 per μm at 0.48 eV, and at 1.24 eV all of them do, a spread of 0.76 eV. The first polarisation lies along b and the last perpendicular to the bc plane, 90° apart. In between, the strongest absorption falls back to 1.4 per μm, at 0.62 eV.", "Up to 7 eV, the mean ε₂, smoothed by 0.1 eV, has peaks of 20 at 2.0 eV, 10 at 4.0 eV and 9.7 at 5.3 eV.", "With the ions held, the mean permittivity is 14.77 in the static limit, for a long-wave index of 3.84 and a birefringence of 0.970. At 589 nm the mean refractive index is 3.80 (3.25 at 11° from a, 3.78 at 38° from c and 4.30 along b), with a birefringence of 1.052. That photon's energy lies above the direct gap, so the index there is the real part of a complex one, and can change fast with the wavelength. The mean index doesn't rise from 656 nm to 486, where it is 4.58 and 2.16, so it has no Abbe number.", "Sunlight (AM1.5G) offers 66.8 mA/cm² above the band gap of 0.44 eV, of which a film 500 nm thick on a mirror, with no reflection at its front, absorbs 58.4. With only the radiative loss of a perfect absorber with that gap, the film's efficiency would be 10.2%.", "The shift exceeds the gap that it corrects, so the strength of the absorption near the edge is uncertain. Local fields would lower the index and the absorption most for light polarised perpendicular to its layers.", "The remaining notes are on the crystal's structure and ground state.", "In r²SCAN+rVV10, a gap as narrow as this crystal's is often half the real one, or less."], "on_the_method": {"known_error": "Our tests don't cover a spectrum that fails its checks."}}, "run_times": {"this_property": ["HSE06 single point with band energies, 2 runs (6 atoms, 135 k-points, bands at 5 k-points): 21 s each on 16 vCPUs (AMD EPYC).", "HSE06 single point (6 atoms, 135 k-points): 16 s on 16 vCPUs (AMD EPYC).", "r²SCAN+rVV10 single point with independent-particle optics (6 atoms, 432 k-points, 82 bands, k·p interpolation between the k-points): 74 s on 4 vCPUs (AMD EPYC).", "r²SCAN+rVV10 single point with independent-particle optics (6 atoms, 432 k-points, 1 k-point for the optics, 19 empty bands): 32 s on 4 vCPUs (AMD EPYC).", "Together these used 23 vCPU-minutes."]}}